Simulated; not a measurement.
{"material": "rutile TiO₂ with 1 La for Ti and 1 V for Ti in 16 formula units, in the lowest arrangement found, stress-free", "wanted": "its energy against competing phases", "series": ["rutile TiO₂ with 1 M for Ti and 1 V for Ti in 16 formula units, in the lowest arrangement found, stress-free: M changes", "rutile TiO₂ with 1 La for Ti in 16 formula units, made neutral, in the lowest arrangement found, stress-free: what makes it neutral changes", "rutile TiO₂ with 1 La for Ti and 1 M for Ti in 16 formula units, in the lowest arrangement found, stress-free: M changes", "rutile TiO₂ with n times 1 La for Ti and 1 V for Ti, in the lowest arrangement found, stress-free: the share changes"], "method": "Plane-wave PAW DFT in VASP 6.6.1 (a patched build, r10), at 0 K and without spin, in a neutral periodic cell, Ti₁₄LaVO₃₂. It has a cutoff of 600 eV, mostly the GW potentials, a correction for Pulay stress, and 8 k-points, moved a quarter of a step off Γ. The learned potential PET-MAD relaxed all 6 distinct arrangements of the added and missing atoms. It then searched for distortions from 190 shaken starts, and PBEsol relaxed its lowest 5 minima and went on from the lowest. The arrangements had two searches, of which the second and longer favoured symmetric ones, and replaced the first only if PBEsol put it 3 meV per formula unit lower. Each functional relaxed the atoms and the lattice itself, and went on downhill wherever a vibration at Γ was unstable, alone or with a strain, whose stiffness was taken from the learned potential. So only distortions with this cell's period were tried. Each other phase has its own search and relaxations, in a cell and on a k-mesh of its own. The α-PbO₂-type cell had no test of its vibrations in DFT. HSE06's energies are for the r²SCAN+rVV10 structures, as PBEsol's on a fine k-mesh plus the hybrid's change from it on a coarse one.", "definitions": "A formula unit is that of the undoped host, TiO₂, with its share of any added or missing atoms. Energies have no zero-point or thermal part, and no surfaces. A cell's framework is the bonds of the cations on Ti's sites, up to 1.3 times each one's mean length. The cell counts as its phase while it keeps most of the ideal framework's bonds, gains few others, and keeps roughly its shape, so it may be tilted, distorted, or rebuilt around a dopant. Coordinations are Hoppe's effective ones.", "known_errors": ["Against measurements, where the first method is judged by marks that were set beforehand.", "The enthalpy from undoped rutile to anatase, brookite and α-PbO₂-type TiO₂, in r²SCAN+rVV10, PBEsol, the LDA and HSE06: 3 changes are off by 169%, 287%, 240% and 305% of their mean size (mark 50%); the sign is right in 0, 0, 0 and 0 of 3 (mark 100%). That misses.", "Every method here puts undoped anatase, brookite and α-PbO₂-type TiO₂ below rutile, though all three are measured to lie above it.", "In four cases, finer k-meshes moved these energies by up to 1.5 meV per formula unit (6% of that difference), and HSE06's by up to 4 meV (1% of that one).", "A doped cell is one arrangement, and not an average over them. So the arrangement, and the cell's shape, can decide the sign of a change, and of a trend with the share.", "The learned potential slightly favours polar forms. Of the first 135 cells that were searched again from another seed, two ended lower, by 1 and 4 meV per formula unit. "], "the anatase phase's energy over the rutile one's, in meV per formula unit": {"r²SCAN+rVV10": -2.6, "PBEsol": -58.0, "LDA": -30.3, "HSE06": -95.1, "methods_agree_on_the_sign": "yes"}, "the α-PbO₂-type phase's energy over the rutile one's, in meV per formula unit": {"r²SCAN+rVV10": -52.9, "PBEsol": -41.9, "LDA": -52.6, "HSE06": -32.2, "methods_agree_on_the_sign": "yes"}, "changes": {"from": "rutile TiO₂, stress-free", "the anatase phase's energy over the rutile one's, in meV per formula unit": {"r²SCAN+rVV10": 1.7, "PBEsol": 4.8, "LDA": 4.3, "HSE06": -3.8, "methods_agree_on_the_sign": "no"}, "the α-PbO₂-type phase's energy over the rutile one's, in meV per formula unit": {"r²SCAN+rVV10": -26.3, "PBEsol": -19.5, "LDA": -24.1, "HSE06": -26.0, "methods_agree_on_the_sign": "yes"}}, "each_phase_in_r²SCAN+rVV10": {"rutile": {"space_group": "P1", "a_b_c_A": [4.633, 4.63, 3.007], "volume_per_formula_unit_A3": 32.25, "mean_bond_A_and_coordination": {"Ti": [1.95, 5.6], "V": [1.778, 4.4], "La": [2.31, 6.0]}, "framework's_bonds": {"ideal": 96, "lost": 1, "new": 2}, "largest_shift_from_an_ideal_site_A": 0.54, "HSE06_gap_eV": 3.24}, "anatase": {"space_group": "P1", "a_b_c_A": [3.782, 3.785, 9.872], "volume_per_formula_unit_A3": 35.32, "mean_bond_A_and_coordination": {"Ti": [1.943, 5.7], "V": [1.783, 4.4], "La": [2.311, 5.7]}, "framework's_bonds": {"ideal": 96, "lost": 1, "new": 0}, "largest_shift_from_an_ideal_site_A": 0.89, "HSE06_gap_eV": 3.45}, "α-PbO₂-type": {"space_group": "P1", "a_b_c_A": [4.605, 5.538, 4.942], "volume_per_formula_unit_A3": 31.5, "mean_bond_A_and_coordination": {"Ti": [1.937, 5.3], "V": [1.799, 4.5], "La": [2.336, 6.2]}, "framework's_bonds": {"ideal": 96, "lost": 0, "new": 2}, "largest_shift_from_an_ideal_site_A": 0.56, "HSE06_gap_eV": 3.46}}, "notes_on_the_results": {"doubts": ["The rutile cell is partly rebuilt, since its framework has 2 bonds that the ideal phase lacks.", "The α-PbO₂-type cell is partly rebuilt, since its framework has 2 bonds that the ideal phase lacks."]}, "run_times": ["a search with the learned potential PET-MAD, 3 runs (48 atoms): 147 to 430 s each on 16 vCPUs (Intel Xeon).", "a search with the learned potential PET-MAD, 3 runs (48 atoms): 451 to 485 s each on 32 vCPUs (AMD EPYC).", "PBEsol relaxation in VASP, 22 runs (48 atoms): 185 to 1,311 s each on 32 vCPUs (AMD EPYC, Intel Xeon).", "PBEsol forces on displaced atoms in VASP, 35 runs (48 atoms): 1,411 to 3,837 s each on 32 vCPUs (AMD EPYC, Intel Xeon).", "r²SCAN+rVV10 relaxation in VASP, 5 runs (48 atoms): 684 to 1,639 s each on 32 vCPUs (AMD EPYC).", "PBEsol permittivity and Born charges by perturbation theory in VASP, 3 runs (48 atoms): 2,548 to 5,820 s each on 32 vCPUs (AMD EPYC, Intel Xeon).", "r²SCAN+rVV10 forces on displaced atoms in VASP, 19 runs (48 atoms): 1,063 to 2,451 s each on 32 vCPUs (AMD EPYC, Intel Xeon).", "r²SCAN+rVV10 relaxation under constant forces in VASP, 5 runs (48 atoms): 1,671 to 3,059 s each on 32 vCPUs (AMD EPYC).", "r²SCAN+rVV10 levels on a fine mesh in VASP (48 atoms): 1,744 s on 32 vCPUs (AMD EPYC).", "PBEsol relaxation under constant forces in VASP, 2 runs (48 atoms): 1,214 to 1,319 s each on 32 vCPUs (AMD EPYC).", "PBEsol levels on a fine mesh in VASP, 4 runs (48 atoms): 720 to 1,179 s each on 32 vCPUs (AMD EPYC, Intel Xeon).", "LDA relaxation in VASP, 4 runs (48 atoms): 246 to 1,263 s each on 32 vCPUs (AMD EPYC, Intel Xeon).", "LDA forces on displaced atoms in VASP, 14 runs (48 atoms): 209 to 5,980 s each on 32 vCPUs (AMD EPYC, Intel Xeon).", "LDA permittivity and Born charges by perturbation theory in VASP (48 atoms): 7,079 s on 32 vCPUs (Intel Xeon).", "LDA relaxation under constant forces in VASP, 3 runs (48 atoms): 645 to 1,275 s each on 32 vCPUs (AMD EPYC, Intel Xeon).", "LDA levels on a fine mesh in VASP (48 atoms): 960 s on 32 vCPUs (Intel Xeon).", "HSE06 single point in VASP, 3 runs (48 atoms): 1,156 to 1,945 s each on 32 vCPUs (AMD EPYC).", "dielectric-dependent hybrid single point in VASP (48 atoms): 1,404 s on 32 vCPUs (Intel Xeon)."]}